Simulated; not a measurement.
{"formula": "Ca8Al2Bi", "space_group": "Immm", "property": "plasma frequency and Fermi velocity", "method": {"name": "r²SCAN", "program": "The DFT code and BoltzTraP2 26.3.1", "known_error": "In our tests on 28 metals, its plasma frequencies missed the measured ones by 13% in the median and were mostly too high, most of all in the magnets Fe and FeSn, at 1.7 and 2.6 times the measured."}, "notes": ["BoltzTraP2 interpolated the bands from 290 irreducible k-points. The sums over the Fermi surface are at 300 K, without spin–orbit coupling. The plasma frequency is Drude's, unscreened. All electrons are taken to have one mean free path λ, which isn't calculated. Correlations that make electrons heavier are left out.", "These are the figures of the magnetic order that is given, and can change much with that order."], "caution": "The crystal's structure or ground state is in some doubt; see the notes after the results.", "values": {"plasma_frequency_eV": 2.18, "rms_fermi_velocity_1e5_m_per_s": 3.4, "resistivity_times_mean_free_path_1e-16_ohm_m2": 37.4, "lowest_plasma_frequency_eV": 2.05, "highest_plasma_frequency_eV": 2.42, "resistivity_times_mean_free_path_along_best_axis_1e-16_ohm_m2": 31.7, "resistivity_times_mean_free_path_along_worst_axis_1e-16_ohm_m2": 41.3, "spin_polarisation_of_current_percent": -5}, "structure": {"cell": {"a": 5.261, "b": 8.494, "c": 15.812}, "sites": [["Ca", "4g", 0, 0.3116, 0], ["Ca", "4i", 0, 0, 0.1545], ["Ca", "8l", 0, 0.2176, 0.3398], ["Al", "4j", 0.5, 0, 0.3112], ["Bi", "2b", 0, 0.5, 0.5]], "relaxed_in": "r²SCAN", "starting_structure": "a calculated one from the Alexandria database"}, "ground_state": {"method": "r²SCAN", "program": "dft", "energy_above_hull_meV_per_atom": 112, "magnetic_order": "ferromagnetic", "kind_of_order_is_decided_in_this_method": false}, "notes_on_the_results": {"notes": ["The plasma frequency is 2.42 eV along a, 2.06 along c and 2.05 along b, with a root mean square of 2.18.", "The resistivity times λ is 31.7 × 10⁻¹⁶ Ω m² along a, 40.7 along b and 41.3 along c, with a harmonic mean of 37.4.", "The mean plasma frequency is 1.51 eV for the majority spin and 1.58 eV for the minority spin, which add in squares. In these sums the two spins have 0.24 and 0.26 states per eV and atom, with root-mean-square velocities of 3.38 and 3.41 × 10⁵ m/s. With one relaxation time, the current's spin polarisation is 5%, in favour of the minority spin.", "The remaining notes are on the crystal's structure and ground state.", "The magnetic order is undecided, since the lowest states are too close to rank with confidence. DFT often gives a metal weak moments that the real one lacks, so this one's may not be real."]}, "run_times": {"this_property": ["r²SCAN single point with band energies, 5 runs (11 atoms, 240 k-points, spin-polarised): from 32 s (bands at 320 k-points) to 89 s (bands at 290 k-points) on 16 vCPUs, summing to 4.6 min.", "BoltzTraP2, band interpolation and Boltzmann transport, 3 runs (11 atoms, 10 bands): from 4 s (50 irreducible k-points) to 4 s (290 irreducible k-points) on 4 vCPUs (AMD EPYC), summing to 12 s.", "Together these used 74 vCPU-minutes."]}}